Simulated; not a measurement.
{"formula": "RuPd2In3", "space_group": "P4/mmm", "property": "optical response and colour of a metal", "method": {"name": "r²SCAN", "program": "dft", "known_error": "In our tests on 21 metals, its reflectance near 633 nm missed the measured one by 4 percentage points in the median, but by 19 to 28 in copper, TiN and AuAl₂, and in an earlier test by 38 in VN."}, "notes": ["The spectrum is that of independent particles, without local fields or spin–orbit coupling. The free electrons' damping isn't calculated, but taken as 0.1 eV. The transitions between bands are smeared by 0.1 eV, and their lifetimes, which would smooth peaks and dips, are left out.", "A reflectance is a flat surface's at normal incidence, and the colour is that of its mirror reflection in daylight. They and ε are means over polarisations. The film is free-standing and has that mean ε, and the sunlight is AM1.5G. The sphere is far smaller than the wavelength, and a value for a range is a mean over photon energy.", "The lowest plasmon is taken as the first energy at which ε₁ rises through zero with an ε₂ under 2, or under 5 if that zero is sharp. The strongest peak of energy loss can lie far higher. Over 8 eV ε₁ often grazes zero, so the plasmon can be many eV wide, and another zero could have counted. Its energy hasn't been tested against measurement."], "structure": {"cell": {"a": 3.207, "c": 9.959}, "sites": [["Ru", "1a", 0, 0, 0], ["Pd", "2g", 0, 0, 0.3293], ["In", "1d", 0.5, 0.5, 0.5], ["In", "2h", 0.5, 0.5, 0.159]], "relaxed_in": "r²SCAN", "starting_structure": "a calculated one from the Alexandria database"}, "values": {"unscreened_plasma_energy_of_free_electrons_eV": 5.39, "least_unscreened_plasma_energy_over_polarisations_eV": 5.13, "polarisation_of_plasmon_and_onset": "none, as they are those of the mean ε", "lowest_plasmon_eV": 12.27, "interband_onset_eV": null, "reflectance_percent": {"450 nm": 43, "550 nm": 42, "633 nm": 57, "650 nm": 59}, "permittivity_at_633_nm": {"ε1": -5.8, "ε2": 12}, "interband_ε2": {"0.5 eV": 48, "0.75 eV": 23, "1 eV": 23, "1.25 eV": 21, "1.5 eV": 16, "2 eV": 11, "3 eV": 9.2, "5 eV": 8.1}, "plasmonic_quality_−ε1/ε2_at_633_nm": 0.48, "colour_CIELAB": {"L*": 73, "a*": 9, "b*": 3, "C*": 9}, "sunlight_absorbed_by_an_opaque_piece_percent": 41, "daylight_through_a_10_nm_film_percent": 40, "width_of_hyperbolic_range_eV": 0.0, "absorption_of_a_small_sphere_in_water_um2_per_um3": {"400 to 700 nm": 23, "700 to 1350 nm": 6.7}, "mean_interband_ε2_from_800_to_2500_nm": 24}, "ground_state": {"method": "r²SCAN", "program": "dft", "energy_above_hull_meV_per_atom": 71, "magnetic_order": "none"}, "notes_on_the_results": {"notes": ["The free electrons' plasma energy is 5.39 eV (5.5 across c and 5.1 along c). The mean ε₁ first rises through zero at 2.26 eV, but with an ε₂ of 9.5 that is too damped to count as a plasmon. The lowest zero that is sharp, or has little loss, is the plasmon at 12.27 eV.", "Up to 8 eV, the mean ε₂ of the transitions between bands has local peaks of 9.9 at 4.7 eV and 9.8 at 5.8 eV. It is already over 1 at 0.3 eV, the lowest energy that is looked at, so no onset is given. A clear window, in which it stays under 1 just above the plasmon, is looked for only where the plasmon lies under 5 eV.", "At 633 nm, depending on the polarisation, it reflects 58% across c and 55% along c, a contrast of 3 points.", "Between 0.5 and 5 eV, a small sphere of it in water absorbs with its most prominent peak at 2.16 eV, where its cross-section for each volume is 24 μm² per μm³ and ε is −0.60 + 8.4i for the polarisation that absorbs most. By 5 eV that cross-section has risen further, to 51. The sphere's plasmon needs ε₁ near −3.5 and a small ε₂.", "From 2.93 eV to 3.98 eV, ε₁ is negative for one polarisation and positive for another, and that is the widest of several such stretches. But to count as hyperbolic it has to be larger in size than ε₂ in both, and no such range is 0.05 eV wide. Within that stretch it comes nearest at 3.72 eV, where ε is 3.9 + 8.0i across c and −1.6 + 8.1i along c."]}, "run_times": {"this_property": ["r²SCAN single point with independent-particle optics (6 atoms, 588 k-points, 147-point k-mesh for the optics, 93 bands, k·p interpolation between the k-points): 86 s on 4 vCPUs (Intel Xeon)."]}}